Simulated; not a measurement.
{"formula": "K2TlPaSe4", "space_group": "P2/m", "property": "band gap", "method": {"name": "HSE06, without phonons or spin–orbit coupling, but for the values that name the coupling", "program": "dft", "known_error": "In our three tests on gaps that end in an empty f level, HSE06 without spin–orbit coupling lay 0 to 1.1 eV above the measured optical gap."}, "notes": ["The change that spin–orbit coupling makes to the gap is from HSE06 made self-consistent with it.", "Coordinates of k are in the reciprocal axes of the conventional cell.", "The remaining notes are on the crystal's structure and ground state.", "Few compounds of Pa have been made, so a missing competing phase is likelier than usual."], "values": {"band_gap_eV": 1.58, "gap_type": "indirect", "valence_top_at": "zone-boundary point k = (0, 0, 0.5)", "conduction_bottom_at": "zone-boundary point k = (0.5, 0.5, −0.5)", "least_direct_gap_eV": 1.91, "least_direct_gap_at": "zone-boundary point k = (0.5, 0.5, 0)", "band_gap_with_spin_orbit_eV": 1.36, "least_direct_gap_with_spin_orbit_eV": 1.66}, "structure": {"cell": {"a": 7.72, "b": 4.312, "c": 7.912, "beta": 108.02}, "sites": [["K", "1a", 0, 0, 0], ["K", "1f", 0, 0.5, 0.5], ["Tl", "1e", 0.5, 0.5, 0], ["Pa", "1g", 0.5, 0, 0.5], ["Se", "2m", 0.2891, 0, 0.7139], ["Se", "2n", 0.2942, 0.5, 0.2931]], "relaxed_in": "r²SCAN+rVV10", "starting_structure": "a calculated one from the Alexandria database"}, "ground_state": {"method": "r²SCAN+rVV10", "program": "dft", "energy_above_hull_meV_per_atom": 15, "band_gap_eV": 0.85, "band_gap_with_spin_orbit_eV": 0.61, "magnetic_order": "none"}, "notes_on_the_results": {"notes": ["The coupling changes the ground state's gap by at most a third, and on average narrows its direct gaps by under a third of the least one, so the bands are taken not to be inverted by it."]}, "run_times": {"this_property": ["HSE06 single point with band energies, 3 runs (8 atoms): from 20 s (16 k-points, bands at 1 k-point) to 4.0 min (45 k-points, bands at 8 k-points) on 16 vCPUs, summing to 7.0 min.", "HSE06+SOC single point with band energies (8 atoms, 45 k-points, bands at 4 k-points): 2.6 min on 32 vCPUs (AMD EPYC).", "Together these used 3.2 vCPU-hours."]}}